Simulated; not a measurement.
{"formula": "Rb4HgBi2", "space_group": "R-3m", "property": "Bader charges", "method": {"name": "r²SCAN+rVV10, with Bader's analysis of the density", "program": "our DFT code", "known_error": "In our tests on over 100 crystals, our DFT code's and VASP's mean charges of an element differed by 0.01 e in the median, and by about 0.3 e at most, in perchlorates, where our DFT code's match a calculation with all the electrons."}, "notes": ["A Bader charge is not an oxidation state: in a salt it's usually smaller, and in an alloy it also counts how the atoms share the space.", "Our own script averages the atoms' charges, and gives any maximum of the density on a bond between two like atoms of a non-metal or metalloid to those atoms.", "The values leave out spin–orbit coupling.", "The remaining notes are on the crystal's structure and ground state.", "The ground state's two gaps alone don't show whether spin–orbit coupling has inverted the bands.", "Without spin–orbit coupling, the gap in r²SCAN+rVV10 of a compound of Pb, Bi or Po can be far wider than the real one, as it is in PbTe and Bi₂Te₃.", "With spin–orbit coupling a gap in r²SCAN+rVV10 is usually too narrow, unless the bands are inverted, so it needn't be nearer the real one than the gap without."], "values": {"mean_charges_e": {"Rb": 0.73, "Hg": -0.52, "Bi": -1.19}, "mean_basin_volumes_Å3": {"Rb": 36.2, "Hg": 47.0, "Bi": 71.2}}, "structure": {"cell": {"a": 6.275, "c": 30.921}, "sites": [["Rb", "6c", 0, 0, 0.2076], ["Rb", "6c", 0, 0, 0.3792], ["Hg", "3a", 0, 0, 0], ["Bi", "6c", 0, 0, 0.0886]], "relaxed_in": "r²SCAN+rVV10", "starting_structure": "a calculated one from the Open Quantum Materials Database"}, "ground_state": {"method": "r²SCAN+rVV10", "program": "our DFT code", "energy_above_hull_meV_per_atom": 0, "magnetic_order": "none"}, "notes_on_the_results": {"notes": ["The basins leave out 5% of the cell, where the density is under 0.001 electrons per bohr³."]}, "run_times": {"this_property": ["Our DFT code, r²SCAN+rVV10 single point with Bader charges (7 atoms, 108 k-points): 29 s on 4 vCPUs (Intel Xeon)."]}}